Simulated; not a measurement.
{"material": "CdPSe₃ on WSe₂", "family": "stacked monolayers of unlike semiconductors", "design": {"first": "WSe2", "second": "CdPSe3"}, "what": "The band offsets of one monolayer on another. The barrier for an electron is the second sheet's conduction edge less the first's, and for a hole the first's valence edge less the second's. Where a sheet's two faces are of different elements, the one named last faces the other sheet. A polar sheet's free structure may be given either way up. No sheet's stability was tested. Structures are Cartesian, in Å.", "method": "Each free sheet is relaxed in r²SCAN+rVV10 within its structure type, after a rough relaxation in PBEsol. Its band edges against the vacuum are HSE06's, with r²SCAN's shift by spin–orbit coupling. A slightly strained common cell, relaxed in r²SCAN+rVV10, adds the dipole that joining makes. It stands for a twisted or incommensurate stack, on which the spacing and binding depend. The sheets' mixing of states and screening of each other are left out, as are excitons, and an alloy is one ordered cell. All is in VASP, without spin polarisation.", "check_against_measurements": {"summary": "No barrier for electrons was scored against a measurement in this family. Five between dichalcogenides of Mo, W or Pt were missed by 0.07 eV on average (Baranowski 2017, Li 2021, Catanzaro 2023, Zhao 2024, Zhang 2025). The one that was found for another sheet, from MoS₂ into BN, is converted from two measurements for holes that disagree (Xing 2020, Huberich 2026), and the calculation is 1.3 eV under their mean. The barrier for holes failed its check, mostly through doubtful measurements that it missed by up to 2.8 eV, as from WSe₂ into SnS₂ (Zribi 2019). It was 0.4 to 0.5 eV too small into BN from three dichalcogenides (Ulstrup 2019, Sushko 2020, Magorrian 2022), and 0.4 too large from MoSe₂ into PbI₂ (Xiao 2020). From WS₂ into GaS it is 0.97 eV, against 0.58 for stoichiometric GaS and 0.92 for a sulphur-poor film (Lu 2021). The least change below is a guess from those misses. No binding energy was checked.", "properties": {"barrier for electrons": {"bar": "unchecked", "least_change_taken_as_resolved": "0.6 eV"}}, "failed": {"barrier for holes": "an error in a change of 1.12 eV, against a bar of 0.35 and 1.07 for predicting no change, mostly through three doubtful measurements among nine"}}, "caution": "Some of these results are doubtful; see the notes after them.", "first": {"name": "WSe2", "formula": "WSe2", "structure_type": "trigonal prisms, like MoS₂", "edges_against_the_facing_vacuum_eV": {"r2SCAN": {"valence": -5.308, "conduction": -3.622}, "HSE06": {"valence": -5.493, "conduction": -3.472}, "HSE06_with_spin_orbit_shift": {"valence": -5.248, "conduction": -3.527}}, "edges_in_this_cell's_zone": ["K", "K"], "gap_eV": 1.72, "least_direct_gap_eV": 1.72, "vacuum_rise_from_far_to_facing_side_eV": -0.0, "before_relaxing": {"symbols": ["Se", "W", "Se"], "cell": [[3.3667, 0.0, 0.0], [-1.68335, 2.915648, 0.0], [0.0, 0.0, 17.362545]], "positions": [[-0.0, 1.943765, 7.0], [0.0, 0.0, 8.681272], [-0.0, 1.943765, 10.362545]]}, "relaxed": {"symbols": ["Se", "W", "Se"], "cell": [[3.304491, 0.0, 0.0], [-1.652245, 2.861773, 0.0], [0.0, 0.0, 17.333978]], "positions": [[-0.0, 1.907849, 7.0], [-0.0, 0.0, 8.666989], [-0.0, 1.907849, 10.333978]]}}, "second": {"name": "CdPSe3", "formula": "CdPSe3", "structure_type": "a honeycomb of cations around pairs of P, like FePS₃", "edges_against_the_facing_vacuum_eV": {"r2SCAN": {"valence": -5.884, "conduction": -4.01}, "HSE06": {"valence": -6.225, "conduction": -3.851}, "HSE06_with_spin_orbit_shift": {"valence": -6.217, "conduction": -3.848}}, "edges_in_this_cell's_zone": ["K", "Γ"], "gap_eV": 2.368, "least_direct_gap_eV": 2.608, "vacuum_rise_from_far_to_facing_side_eV": 0.0, "before_relaxing": {"symbols": ["Cd", "Cd", "Se", "Se", "Se", "Se", "Se", "Se", "P", "P"], "cell": [[6.65399, 0.0, 0.0], [-3.326995, 5.762524, 0.0], [0.0, 0.0, 17.541777]], "positions": [[0.0, 0.0, 8.876897], [3.326995, 1.920841, 8.66488], [-1.003358, 1.968342, 7.0], [1.120682, 2.036079, 10.541777], [-1.120682, 5.647286, 7.0], [-2.124039, 3.773946, 10.541777], [1.003358, 5.715023, 10.541777], [2.124039, 3.90942, 7.0], [0.0, 3.841683, 7.637101], [0.0, 3.841683, 9.904676]]}, "relaxed": {"symbols": ["Cd", "Cd", "Se", "Se", "Se", "Se", "Se", "Se", "P", "P"], "cell": [[6.523914, 1e-06, 0.0], [-3.261958, 5.649875, 0.0], [0.0, 0.0, 17.546954]], "positions": [[0.0, 0.0, 8.832811], [3.261957, 1.883292, 8.714143], [-1.013118, 1.935481, 7.0], [1.079222, 1.973647, 10.546954], [-1.079223, 5.559521, 7.0], [-2.09234, 3.728418, 10.546954], [1.013117, 5.597686, 10.546954], [2.09234, 3.804749, 7.0], [-0.0, 3.766584, 7.644017], [-0.0, 3.766584, 9.902937]]}}, "alignment": "type II, with electrons in CdPSe₃ and holes in WSe₂, 1.39 eV apart", "barriers_from_first_into_second_eV": {"electron": -0.326, "hole": 0.974}, "stack": {"principal_strains": [[-0.0255, -0.0255], [0.0276, 0.0276]], "spacing_A": 3.541, "rigid_binding_meV_per_A2": 14.88, "rise_of_second_sheet_by_the_dipole_eV": -0.005, "before_relaxing": {"symbols": ["Se", "W", "Se", "Se", "W", "Se", "Se", "W", "Se", "Se", "W", "Se", "Se", "W", "Se", "Se", "W", "Se", "Se", "W", "Se", "Se", "W", "Se", "Se", "W", "Se", "Se", "W", "Se", "Se", "W", "Se", "Se", "W", "Se", "Se", "W", "Se", "Cd", "Cd", "Se", "Se", "Se", "Se", "Se", "Se", "P", "P", "Cd", "Cd", "Se", "Se", "Se", "Se", "Se", "Se", "P", "P", "Cd", "Cd", "Se", "Se", "Se", "Se", "Se", "Se", "P", "P"], "cell": [[11.6112, 0.0, 0.0], [5.8056, 10.055595, 0.0], [0.0, 0.0, 24.156932]], "positions": [[10.271446, 7.992909, 7.0], [8.931692, 9.282088, 8.666989], [10.271446, 7.992909, 10.333978], [13.397539, 7.219402, 7.0], [12.057784, 8.50858, 8.666989], [13.397539, 7.219402, 10.333978], [4.912431, 6.445894, 7.0], [15.183877, 7.735073, 8.666989], [4.912431, 6.445894, 10.333978], [8.038523, 5.672387, 7.0], [6.698769, 6.961566, 8.666989], [8.038523, 5.672387, 10.333978], [11.164616, 4.89888, 7.0], [9.824861, 6.188058, 8.666989], [11.164616, 4.89888, 10.333978], [2.679508, 4.125372, 7.0], [12.950954, 5.414551, 8.666989], [2.679508, 4.125372, 10.333978], [5.8056, 3.351865, 7.0], [4.465846, 4.641044, 8.666989], [5.8056, 3.351865, 10.333978], [8.931693, 2.578358, 7.0], [7.591938, 3.867537, 8.666989], [8.931693, 2.578358, 10.333978], [12.057785, 1.80485, 7.0], [10.718031, 3.094029, 8.666989], [12.057785, 1.80485, 10.333978], [3.572677, 1.031343, 7.0], [2.232923, 2.320522, 8.666989], [3.572677, 1.031343, 10.333978], [6.69877, 0.257836, 7.0], [5.359015, 1.547015, 8.666989], [6.69877, 0.257836, 10.333978], [15.630462, 9.539923, 7.0], [8.485108, 0.773507, 8.666989], [15.630462, 9.539923, 10.333978], [7.145354, 8.766416, 7.0], [0.0, 0.0, 8.666989], [7.145354, 8.766416, 10.333978], [11.9212, 6.87373, 15.324121], [9.985999, 3.521865, 15.442789], [13.817182, 5.671875, 17.156932], [11.974828, 4.562907, 13.609978], [4.126772, 2.480822, 17.156932], [4.087554, 4.630833, 13.609978], [2.284417, 1.371855, 13.609978], [12.014044, 2.412897, 17.156932], [2.2452, 3.521864, 16.512915], [2.2452, 3.521864, 14.253995], [6.1156, 3.521865, 15.324121], [4.180399, 0.17, 15.442789], [8.011582, 2.32001, 17.156932], [6.169228, 1.211042, 13.609978], [15.737972, 9.184552, 17.156932], [9.893154, 1.278968, 13.609978], [13.895617, 8.075585, 13.609978], [12.014044, 9.116627, 17.156932], [8.050799, 0.169999, 16.512915], [8.050799, 0.169999, 14.253995], [0.31, 0.17, 15.324121], [4.180399, 6.87373, 15.442789], [8.011582, 9.02374, 17.156932], [6.169228, 7.914772, 13.609978], [9.932372, 5.832687, 17.156932], [9.893154, 7.982698, 13.609978], [8.090017, 4.72372, 13.609978], [6.208444, 5.764762, 17.156932], [8.050799, 6.873729, 16.512915], [8.050799, 6.873729, 14.253995]]}, "relaxed": {"symbols": ["Se", "W", "Se", "Se", "W", "Se", "Se", "W", "Se", "Se", "W", "Se", "Se", "W", "Se", "Se", "W", "Se", "Se", "W", "Se", "Se", "W", "Se", "Se", "W", "Se", "Se", "W", "Se", "Se", "W", "Se", "Se", "W", "Se", "Se", "W", "Se", "Cd", "Cd", "Se", "Se", "Se", "Se", "Se", "Se", "P", "P", "Cd", "Cd", "Se", "Se", "Se", "Se", "Se", "Se", "P", "P", "Cd", "Cd", "Se", "Se", "Se", "Se", "Se", "Se", "P", "P"], "cell": [[11.6112, 0.0, 0.0], [5.8056, 10.055595, 0.0], [0.0, 0.0, 24.434796]], "positions": [[10.271588, 7.995551, 7.0], [8.933037, 9.284315, 8.700086], [10.276662, 7.993783, 10.388378], [13.401363, 7.215985, 7.004655], [12.06112, 8.507051, 8.696585], [13.394286, 7.212537, 10.39929], [4.911504, 6.44414, 7.009455], [15.184039, 7.733408, 8.707106], [4.911402, 6.446708, 10.409609], [8.034336, 5.672449, 7.004816], [6.696835, 6.964814, 8.705011], [8.039032, 5.68148, 10.396783], [11.163156, 4.89549, 7.00412], [9.823356, 6.189761, 8.695841], [11.156649, 4.902978, 10.397912], [2.680883, 4.123077, 7.009256], [12.948481, 5.410852, 8.702521], [2.673524, 4.122528, 10.406094], [5.804695, 3.352923, 7.010655], [4.464748, 4.640325, 8.711002], [5.806412, 3.352022, 10.412397], [8.930026, 2.578602, 7.008922], [7.590694, 3.869476, 8.707139], [8.929318, 2.582029, 10.406575], [12.0578, 1.80484, 7.010311], [10.715846, 3.093705, 8.706491], [12.055812, 1.806292, 10.410393], [3.574003, 1.034769, 7.007285], [2.232149, 2.318911, 8.708767], [3.577862, 1.028041, 10.403867], [6.700943, 0.260545, 7.00567], [5.36142, 1.547091, 8.706977], [6.702393, 0.250277, 10.398963], [15.630616, 9.539684, 7.010125], [8.486954, 0.773317, 8.707381], [15.630175, 9.5371, 10.409068], [7.143646, 8.767875, 7.007183], [-0.000196, 0.000808, 8.7092], [7.151272, 8.769634, 10.403244], [11.919643, 6.872507, 15.628967], [9.981471, 3.521275, 15.749899], [13.821168, 5.6341, 17.429994], [12.016012, 4.545552, 13.940751], [4.093049, 2.496081, 17.434796], [4.062572, 4.610706, 13.940206], [2.278603, 1.410322, 13.942816], [12.046899, 2.43713, 17.429282], [2.249583, 3.521618, 16.813395], [2.249959, 3.52228, 14.566079], [6.11189, 3.521978, 15.627869], [4.176828, 0.171207, 15.750923], [8.015624, 2.281824, 17.433512], [6.200499, 1.202912, 13.950932], [15.703634, 9.200172, 17.431199], [9.866704, 1.257369, 13.940127], [13.892353, 8.119821, 13.938407], [12.047552, 9.139123, 17.429356], [8.053218, 0.172108, 16.813484], [8.052333, 0.173907, 14.565281], [0.306883, 0.170841, 15.627593], [4.178813, 6.87214, 15.749335], [8.014407, 8.985125, 17.429493], [6.199567, 7.891882, 13.945424], [9.898937, 5.849101, 17.433357], [9.857215, 7.960487, 13.951137], [8.088435, 4.752091, 13.952578], [6.240297, 5.786982, 17.434124], [8.051838, 6.87178, 16.816114], [8.048159, 6.869574, 14.568987]]}}, "notes_on_the_results": {"warnings": ["One barrier is too near zero for this method to settle the type of alignment."]}, "run_times": ["r²SCAN+rVV10 relaxation of a free sheet in VASP, on 10×10 k-points (3 atoms): 314 s on 16 vCPUs (Intel Xeon).", "r²SCAN and HSE06 bands of a free sheet in VASP, on 18×18 k-points (3 atoms): 209 s on 16 vCPUs (Intel Xeon).", "r²SCAN bands of a free sheet with spin–orbit coupling in VASP, on 36×36 k-points (3 atoms): 575 s on 16 vCPUs (AMD EPYC).", "r²SCAN+rVV10 relaxation of a free sheet in VASP, on 5×5 k-points (10 atoms): 875 s on 16 vCPUs (AMD EPYC).", "r²SCAN and HSE06 bands of a free sheet in VASP, on 6×6 k-points (10 atoms): 151 s on 60 vCPUs (AMD EPYC).", "r²SCAN bands of a free sheet with spin–orbit coupling in VASP, on 6×6 k-points (10 atoms): 87 s on 60 vCPUs (AMD EPYC).", "r²SCAN+rVV10 search for the stack's spacing in VASP, on 2×2 k-points (69 atoms): 1,516 s on 60 vCPUs (AMD EPYC).", "r²SCAN+rVV10 relaxation of the stack in VASP, on 2×2 k-points (69 atoms): 915 s on 60 vCPUs (Intel Xeon).", "r²SCAN+rVV10 energy and dipole of the stack in VASP, on 2×2 k-points (69 atoms): 312 s on 60 vCPUs (Intel Xeon).", "r²SCAN+rVV10 energy and dipole of the stack's lower sheet in VASP, on 2×2 k-points (39 atoms): 425 s on 60 vCPUs (AMD EPYC).", "r²SCAN+rVV10 energy and dipole of the stack's upper sheet in VASP, on 2×2 k-points (30 atoms): 106 s on 60 vCPUs (Intel Xeon)."]}